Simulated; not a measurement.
{"formula": "Tl5AuCl4", "space_group": "I4/m", "property": "orbital make-up of the electronic states", "method": {"name": "r²SCAN+rVV10, with Löwdin's projections of the states", "program": "our DFT code", "known_error": "In our tests on 61 crystals, our DFT code and VASP agreed within 0.05 eV on a centre and 1 point on a share nine times in ten, but another choice of orbitals often changes a share by 10 to 60% of itself, and typically moves a centre by 0.1 eV, or by 0.3 for an early metal's d and 0.7 for a metal's p."}, "notes": ["Our DFT code projects the states on free atoms' orbitals, made orthogonal by Löwdin's method, and our own script averages over energy, so counts and shares are approximate.", "A shell's centre is the mean energy of the middle 80% of its filled states, over all its element's atoms, and its marks are the means around their 10% and 90% points. Its count includes its share of the bonds, so a formally empty shell has one too.", "Energies are from the valence-band top, and states are counted down to −12 eV, or −17 for Tl 6s, Tl 6p and Cl 3p. A shell may have gaps between its marks, so its centre is a mean and needn't be a level. Weight in a distant band can pull a mark far out, and the centre too.", "The shares of the highest filled and the lowest empty state are means over any states that are degenerate with them. Those within 0.3 eV can differ, since a flatter band nearby can outweigh that state.", "The rest of the states lies in shells that aren't named, such as most elements' outer s, or in no orbital, as between the atoms. Most metals' empty p shells aren't projected on, so their neighbours' counts and shares take in part of that weight.", "These states are calculated without spin–orbit coupling, which would split Au 5d and Tl 6p.", "The remaining notes are on the crystal's structure and ground state.", "With spin–orbit coupling a gap in r²SCAN+rVV10 is usually too narrow, so it needn't be nearer the real one than the gap without."], "caution": "The crystal's structure or ground state is in some doubt; see the notes after the results.", "structure": {"cell": {"a": 9.896, "c": 6.191}, "sites": [["Tl", "2a", 0, 0, 0], ["Tl", "8h", 0.2141, 0.4045, 0], ["Au", "2b", 0, 0, 0.5], ["Cl", "8h", 0.0957, 0.6977, 0]], "relaxed_in": "r²SCAN+rVV10", "starting_structure": "a calculated one from the Alexandria database"}, "values": {"filled_shells": {"Tl 6s": {"electrons_per_atom": 1.9, "centre_eV": -4.75, "lower_mark_eV": -6.6, "upper_mark_eV": -1.3}, "Tl 6p": {"electrons_per_atom": 0.9, "centre_eV": null, "lower_mark_eV": null, "upper_mark_eV": -1.4}, "Au 5d": {"electrons_per_atom": 9.7, "centre_eV": -3.54, "lower_mark_eV": -4.4, "upper_mark_eV": -2.9}, "Cl 3p": {"electrons_per_atom": 5.4, "centre_eV": -3.42, "lower_mark_eV": -5.3, "upper_mark_eV": -2.1}}, "shares_within_0.3_eV_of_the_valence_band_top_percent": {"Tl 6s": 36, "Tl 6p": 24, "Cl 3p": 10, "Au 5d": 3, "the rest": 28}, "shares_within_0.3_eV_of_the_conduction_band_bottom_percent": {"Tl 6p": 83, "Cl 3p": 8, "Tl 6s": 1, "the rest": 7}, "shares_of_the_highest_filled_state_percent": {"Tl 6s": 37, "Tl 6p": 19, "Cl 3p": 12, "Au 5d": 2, "the rest": 30}, "shares_of_the_lowest_empty_state_percent": {"Tl 6p": 89, "Cl 3p": 6, "the rest": 5}}, "ground_state": {"method": "r²SCAN+rVV10", "program": "our DFT code", "energy_above_hull_meV_per_atom": 76, "magnetic_order": "none"}, "notes_on_the_results": {"notes": ["Part of Tl 6p lies far down, among the s bands, which pull its lower mark down to −14.5 eV, and can pull its centre too, which comes out at −4.78 eV, so neither is given as a value.", "The remaining notes are on the crystal's structure and ground state.", "In our tests on compounds of Rh, Ir, Pd, Pt or Au with oxygen or a halogen, so narrow a gap in r²SCAN+rVV10 was typically 45 to 65% narrower than HSE06's, which may itself be too wide."]}, "run_times": {"this_property": ["Our DFT code, r²SCAN+rVV10 single point with density of states (10 atoms, 6×6×6 k-mesh, 11×11×11 k-mesh for the density of states): 26 s on 16 vCPUs (Intel Xeon)."]}}